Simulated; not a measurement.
{"formula": "NiRhCu6", "space_group": "P4/mmm", "property": "plasma frequency and Fermi velocity", "method": {"name": "r²SCAN", "program": "The DFT code and BoltzTraP2 26.3.1", "known_error": "In our tests on 28 metals, its plasma frequencies missed the measured ones by 13% in the median and were mostly too high, most of all in the magnets Fe and FeSn, at 1.7 and 2.6 times the measured."}, "notes": ["BoltzTraP2 interpolated the bands from 9477 irreducible k-points. The sums over the Fermi surface are at 300 K, without spin–orbit coupling. The plasma frequency is Drude's, unscreened. All electrons are taken to have one mean free path λ, which isn't calculated. Correlations that make electrons heavier are left out."], "structure": {"cell": {"a": 3.603, "c": 7.173}, "sites": [["Ni", "1a", 0, 0, 0], ["Rh", "1b", 0, 0, 0.5], ["Cu", "1c", 0.5, 0.5, 0], ["Cu", "1d", 0.5, 0.5, 0.5], ["Cu", "4i", 0, 0.5, 0.241]], "relaxed_in": "r²SCAN", "starting_structure": "a calculated one from the Alexandria database"}, "values": {"plasma_frequency_eV": 5.1, "rms_fermi_velocity_1e5_m_per_s": 4.04, "resistivity_times_mean_free_path_1e-16_ohm_m2": 8.54, "lowest_plasma_frequency_eV": 5.06, "highest_plasma_frequency_eV": 5.2, "resistivity_times_mean_free_path_along_best_axis_1e-16_ohm_m2": 8.1, "resistivity_times_mean_free_path_along_worst_axis_1e-16_ohm_m2": 8.78}, "ground_state": {"method": "r²SCAN", "program": "dft", "energy_above_hull_meV_per_atom": 43, "magnetic_order": "none"}, "notes_on_the_results": {"notes": ["The plasma frequency is 5.06 eV in the ab plane and 5.20 along c, with a root mean square of 5.10. On their own k-mesh, these sums have 0.71 states per eV and atom at the Fermi level.", "The resistivity times λ is 8.78 × 10⁻¹⁶ Ω m² in the ab plane and 8.10 along c, with a harmonic mean of 8.54."]}, "run_times": {"this_property": ["r²SCAN single point with band energies, 2 runs (8 atoms, 486 k-points): 26 s (bands at 90 k-points) and 37 s (bands at 216 k-points) on 4 vCPUs (AMD EPYC).", "r²SCAN single point with band energies, 22 runs (8 atoms, 486 k-points): from 7 s (bands at 320 k-points) to 31 s (bands at 859 k-points) on 16 vCPUs, summing to 6.1 min.", "BoltzTraP2, band interpolation and Boltzmann transport, 4 runs (8 atoms, 9 bands): from 15 s (216 irreducible k-points) to 24 s (1,330 irreducible k-points) on 4 vCPUs (AMD EPYC), summing to 72 s.", "BoltzTraP2, band interpolation and Boltzmann transport, 2 runs (8 atoms, 9 bands): 59 s (3,439 irreducible k-points) and 7.5 min (9,477 irreducible k-points) on 32 vCPUs (AMD EPYC).", "Together these used 6.3 vCPU-hours."]}}